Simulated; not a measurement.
{"material": "amorphous Hf₀.₆Al₀.₄O₁.₈ on AlGaAs₂", "family": "amorphous insulators on silicon, germanium and other cubic channels", "design": {"channel": "AlGaAs2", "host": "Hf", "guest": "Al", "share": 0.4, "nitrogen": 0}, "what": "one cell of amorphous Hf₀.₆Al₀.₄O₁.₈", "formula": "Al16Hf24O72", "method": "Quenched from the melt with the learned potential PET-MAD, which also gave the vibrations, and relaxed with its cell in r²SCAN (our DFT code). The gap with vibrations is from one snapshot, so its difference from the gap at rest is noisy. A gap is at Γ. It passes over one filled level for every 20 anions, and up to as many empty ones that are spread over fewer than ten atoms. The optical permittivity is from r²SCAN in VASP.", "check_against_measurements": {"summary": "This method failed its check, against internal photoemission from one group on 12 channels and photoemission from seven groups on silicon. Between channels, a change in the insulator's conduction edge over the channel's valence edge was 0.68 eV off (root mean square), where 0.5 was allowed and predicting no change gives 0.70. A change of insulator was 0.69 eV off for electrons, against 0.64, and 0.87 for holes, against 0.92. Without silica, both were about twice as far off as predicting no change. Against internal photoemission, the conduction edges of insulators other than silica lay 0.5 eV too low on silicon, on average, and 0.5 eV too high on germanium. Barriers for holes were 0.7 eV too high on average, and Al₂O₃'s and HfO₂'s on silicon 0.9 to 2.3 eV too high. Nine of the alloy channels weren't compared, SiGe among them. The channel's gap, which the barrier for electrons subtracts, is unchecked, as are the density, the permittivity and the bonds.", "properties": {}}, "caveats": ["By our own rule, a cell is partly crystallised if its cations' strongest Bragg peak is over half a perfect crystal's. Glassy ones have 0.15 to 0.4 of it, and some lie between.", "The hybrid's gaps of these glasses can miss those of real films by about 2 eV either way. Silica's is 9.9 eV against a measured 8.9 (Afanas'ev and Stesmans, 2000)."], "quench_ps": 14.4, "partly_crystallised": false, "density_g_cm3": 6.676, "optical_permittivity_zz": 3.473, "gap_ev": {"r2scan": 4.869, "hse06": 5.969, "dielectric_dependent_pbe0": 7.09, "dielectric_dependent_pbe0_with_vibrations": 6.767}, "cations": {"Al": {"anions_around": 4.375, "median_bond_angstrom": 1.807}, "Hf": {"anions_around": 6.208, "median_bond_angstrom": 2.097}}, "largest_force_left_ev_angstrom": 0.031, "structure_from_learned_potential": {"lattice_angstrom": [[11.386, 0.0, 0.0], [0.0, 11.386, 0.0], [0.0, 0.0, 11.386]], "sites_fractional": [["Hf", 0.1745, 0.2236, 0.8681], ["Al", 0.9254, 0.383, 0.264], ["O", 0.4744, 0.7899, 0.0786], ["Hf", 0.5963, 0.7125, 0.39], ["O", 0.3038, 0.2983, 0.477], ["O", 0.453, 0.505, 0.6412], ["Hf", 0.9611, 0.0577, 0.8353], ["Hf", 0.667, 0.0001, 0.8987], ["Hf", 0.6506, 0.4411, 0.307], ["O", 0.9221, 0.3889, 0.1115], ["Hf", 0.9268, 0.6954, 0.3113], ["O", 0.1495, 0.5143, 0.465], ["O", 0.1156, 0.0992, 0.7393], ["O", 0.3211, 0.6755, 0.2262], ["O", 0.0574, 0.5547, 0.0173], ["O", 0.4801, 0.8409, 0.3435], ["O", 0.6962, 0.2425, 0.0915], ["O", 0.1851, 0.2779, 0.0366], ["O", 0.0987, 0.6566, 0.2727], ["Hf", 0.7778, 0.3138, 0.5138], ["O", 0.3498, 0.0134, 0.3549], ["O", 0.2693, 0.454, 0.1839], ["O", 0.5119, 0.9683, 0.5942], ["Hf", 0.5687, 0.3731, 0.0486], ["O", 0.9813, 0.9065, 0.9128], ["Hf", 0.024, 0.5587, 0.5818], ["O", 0.1308, 0.0615, 0.9903], ["O", 0.3606, 0.5082, 0.3813], ["O", 0.4302, 0.2538, 0.0482], ["O", 0.8743, 0.6708, 0.9108], ["O", 0.9466, 0.8815, 0.3349], ["Hf", 0.1702, 0.6653, 0.1024], ["Hf", 0.7102, 0.7274, 0.865], ["Al", 0.4284, 0.0935, 0.9947], ["O", 0.9611, 0.6825, 0.4897], ["O", 0.1405, 0.6462, 0.7014], ["Hf", 0.5058, 0.6613, 0.6782], ["Hf", 0.8447, 0.55, 0.0638], ["O", 0.9384, 0.1605, 0.1258], ["Al", 0.3933, 0.1256, 0.261], ["Al", 0.6561, 0.9032, 0.6043], ["Hf", 0.8084, 0.4712, 0.7548], ["O", 0.6796, 0.8802, 0.7566], ["O", 0.3742, 0.7197, 0.5054], ["O", 0.2607, 0.8388, 0.0623], ["O", 0.8039, 0.1081, 0.9082], ["Al", 0.5497, 0.6537, 0.0876], ["O", 0.4552, 0.962, 0.8769], ["O", 0.6353, 0.5502, 0.4415], ["Hf", 0.4496, 0.3755, 0.5274], ["Al", 0.3084, 0.3212, 0.1143], ["O", 0.0601, 0.3196, 0.3031], ["O", 0.4705, 0.2554, 0.6622], ["O", 0.7489, 0.7707, 0.3391], ["Al", 0.6472, 0.1136, 0.1741], ["Al", 0.8986, 0.0309, 0.5475], ["O", 0.8786, 0.5317, 0.277], ["Al", 0.1327, 0.9033, 0.977], ["Hf", 0.1301, 0.539, 0.857], ["O", 0.6817, 0.6387, 0.0144], ["Al", 0.4105, 0.5273, 0.2219], ["O", 0.5378, 0.1556, 0.2681], ["O", 0.9807, 0.5098, 0.7558], ["O", 0.8988, 0.9959, 0.6928], ["O", 0.7413, 0.0156, 0.2397], ["O", 0.2018, 0.8714, 0.5958], ["O", 0.4625, 0.526, 0.0629], ["O", 0.2212, 0.8387, 0.3656], ["O", 0.9929, 0.2333, 0.8852], ["O", 0.6041, 0.3267, 0.4597], ["Hf", 0.3785, 0.796, 0.9161], ["Al", 0.0894, 0.9357, 0.3625], ["O", 0.2573, 0.6424, 0.9375], ["O", 0.88, 0.4479, 0.571], ["O", 0.058, 0.7928, 0.0642], ["O", 0.7971, 0.3338, 0.3375], ["O", 0.0516, 0.0153, 0.497], ["Hf", 0.8566, 0.2603, 0.0092], ["O", 0.5288, 0.704, 0.8561], ["Al", 0.5929, 0.278, 0.7596], ["Al", 0.1581, 0.021, 0.6137], ["O", 0.8152, 0.4237, 0.9214], ["Al", 0.9079, 0.7987, 0.0065], ["O", 0.3415, 0.1483, 0.8635], ["Al", 0.7928, 0.9214, 0.3408], ["O", 0.579, 0.0584, 0.0381], ["O", 0.3666, 0.7545, 0.7328], ["O", 0.8644, 0.1743, 0.5223], ["O", 0.768, 0.9506, 0.4989], ["Hf", 0.3675, 0.9066, 0.4914], ["O", 0.1979, 0.3873, 0.8175], ["O", 0.7611, 0.8668, 0.9721], ["Hf", 0.1045, 0.1522, 0.1474], ["O", 0.7001, 0.4653, 0.138], ["O", 0.8721, 0.7126, 0.1377], ["O", 0.368, 0.0351, 0.1289], ["O", 0.3079, 0.0587, 0.5962], ["Hf", 0.2499, 0.6569, 0.3933], ["O", 0.5793, 0.3665, 0.8793], ["O", 0.2784, 0.2325, 0.2425], ["Al", 0.2161, 0.7795, 0.7156], ["O", 0.1311, 0.0183, 0.2444], ["O", 0.6975, 0.6035, 0.7321], ["Hf", 0.4327, 0.0831, 0.7202], ["O", 0.5507, 0.6185, 0.2431], ["O", 0.719, 0.3308, 0.6879], ["O", 0.6064, 0.7601, 0.5648], ["Hf", 0.2187, 0.378, 0.3529], ["O", 0.4992, 0.3915, 0.2366], ["O", 0.2118, 0.8626, 0.8465], ["Hf", 0.3596, 0.8729, 0.2116], ["O", 0.5995, 0.1242, 0.7823]]}, "structure_after_r2scan": {"lattice_angstrom": [[11.2, 0.259, 0.05], [0.259, 11.656, 0.045], [0.05, 0.045, 11.186]], "sites_fractional": [["Hf", 0.176, 0.2427, 0.8501], ["Al", 0.9243, 0.3937, 0.2791], ["O", 0.4702, 0.7883, 0.0706], ["Hf", 0.5796, 0.7169, 0.391], ["O", 0.3171, 0.3055, 0.4755], ["O", 0.4496, 0.5029, 0.6541], ["Hf", 0.9815, 0.0605, 0.839], ["Hf", 0.6803, 0.0049, 0.9004], ["Hf", 0.6599, 0.4513, 0.3156], ["O", 0.9285, 0.3906, 0.1243], ["Hf", 0.9167, 0.6911, 0.3169], ["O", 0.1617, 0.5263, 0.4805], ["O", 0.1232, 0.1252, 0.7294], ["O", 0.3193, 0.6698, 0.224], ["O", 0.0531, 0.5498, 0.0253], ["O", 0.4717, 0.8482, 0.3322], ["O", 0.7017, 0.2377, 0.0965], ["O", 0.1868, 0.2682, 0.0283], ["O", 0.0942, 0.65, 0.2818], ["Hf", 0.7885, 0.3002, 0.5188], ["O", 0.3333, 0.0184, 0.3558], ["O", 0.2707, 0.4525, 0.1827], ["O", 0.5132, 0.9701, 0.589], ["Hf", 0.5716, 0.3735, 0.0536], ["O", 0.9683, 0.9109, 0.9232], ["Hf", 0.0166, 0.5537, 0.5837], ["O", 0.127, 0.0499, 0.97], ["O", 0.3629, 0.511, 0.381], ["O", 0.4318, 0.2585, 0.054], ["O", 0.8827, 0.675, 0.9087], ["O", 0.9462, 0.8709, 0.3299], ["Hf", 0.1706, 0.6552, 0.1035], ["Hf", 0.7154, 0.7312, 0.8556], ["Al", 0.4275, 0.1024, 0.9904], ["O", 0.9408, 0.6754, 0.4974], ["O", 0.1236, 0.6528, 0.7003], ["Hf", 0.5061, 0.6567, 0.6684], ["Hf", 0.846, 0.5482, 0.0594], ["O", 0.9636, 0.1656, 0.1372], ["Al", 0.3847, 0.1281, 0.2658], ["Al", 0.6585, 0.9012, 0.6025], ["Hf", 0.8016, 0.4603, 0.7538], ["O", 0.7009, 0.8913, 0.7535], ["O", 0.3946, 0.7187, 0.4983], ["O", 0.258, 0.8417, 0.0537], ["O", 0.8159, 0.107, 0.9064], ["Al", 0.5497, 0.6546, 0.083], ["O", 0.4444, 0.9683, 0.8722], ["O", 0.5973, 0.5525, 0.4555], ["Hf", 0.4581, 0.3916, 0.5239], ["Al", 0.2999, 0.32, 0.1131], ["O", 0.0521, 0.3554, 0.3541], ["O", 0.4717, 0.2574, 0.6561], ["O", 0.7384, 0.7753, 0.3429], ["Al", 0.6449, 0.1145, 0.1763], ["Al", 0.9106, 0.0165, 0.5482], ["O", 0.8512, 0.5335, 0.2969], ["Al", 0.1236, 0.8919, 0.9757], ["Hf", 0.1191, 0.5498, 0.8563], ["O", 0.6826, 0.6355, 0.0032], ["Al", 0.4138, 0.5269, 0.2203], ["O", 0.5306, 0.1514, 0.273], ["O", 0.971, 0.5098, 0.7571], ["O", 0.9822, 0.9744, 0.6808], ["O", 0.7451, 0.017, 0.2405], ["O", 0.1995, 0.8678, 0.5871], ["O", 0.4656, 0.5293, 0.062], ["O", 0.224, 0.8334, 0.3622], ["O", 0.9952, 0.2347, 0.8883], ["O", 0.6168, 0.3329, 0.4639], ["Hf", 0.3795, 0.809, 0.9058], ["Al", 0.0886, 0.9269, 0.3497], ["O", 0.2469, 0.6417, 0.9368], ["O", 0.8808, 0.4352, 0.5728], ["O", 0.0555, 0.7833, 0.0657], ["O", 0.8014, 0.3265, 0.3399], ["O", 0.0557, 0.0188, 0.4725], ["Hf", 0.8672, 0.2632, 0.0223], ["O", 0.5345, 0.7213, 0.8417], ["Al", 0.5899, 0.2736, 0.7601], ["Al", 0.1395, 0.0147, 0.6166], ["O", 0.8216, 0.4198, 0.9253], ["Al", 0.9023, 0.7958, 0.0114], ["O", 0.3447, 0.1633, 0.8593], ["Al", 0.79, 0.9174, 0.3419], ["O", 0.5783, 0.0621, 0.037], ["O", 0.3582, 0.745, 0.7279], ["O", 0.861, 0.156, 0.5595], ["O", 0.778, 0.9462, 0.504], ["Hf", 0.3628, 0.9102, 0.4918], ["O", 0.1941, 0.4029, 0.8084], ["O", 0.7513, 0.8601, 0.9785], ["Hf", 0.13, 0.1281, 0.13], ["O", 0.7036, 0.4616, 0.1355], ["O", 0.867, 0.7044, 0.1401], ["O", 0.3527, 0.049, 0.1237], ["O", 0.2985, 0.0487, 0.5993], ["Hf", 0.2529, 0.6577, 0.3972], ["O", 0.5821, 0.3618, 0.8811], ["O", 0.2625, 0.2328, 0.2433], ["Al", 0.2055, 0.7765, 0.7101], ["O", 0.1454, 0.9809, 0.2167], ["O", 0.6982, 0.5988, 0.7311], ["Hf", 0.4303, 0.0911, 0.7101], ["O", 0.5573, 0.6198, 0.2412], ["O", 0.7179, 0.3239, 0.6895], ["O", 0.6142, 0.7632, 0.5667], ["Hf", 0.22, 0.3874, 0.3604], ["O", 0.5104, 0.3965, 0.2433], ["O", 0.1991, 0.8612, 0.8382], ["Hf", 0.3394, 0.8831, 0.2077], ["O", 0.598, 0.1226, 0.784]]}, "run_times": ["r²SCAN and HSE06 on the channel's crystal in our DFT code (8 atoms): 41 s on 16 vCPUs (AMD EPYC).", "melt, quench and vibrations of the glass with PET-MAD, 6 runs (112 atoms): 1,629 to 2,533 s each on 4 vCPUs (AMD EPYC).", "r²SCAN relaxation of the glass in our DFT code, 6 runs (112 atoms): 223 to 724 s each on 16 vCPUs (AMD EPYC, Intel Xeon).", "levels of the glass in our DFT code, once with HSE06 and twice with dielectric-dependent PBE0, 6 runs (112 atoms): 414 to 774 s each on 16 vCPUs (AMD EPYC, Intel Xeon).", "melt and quench of the insulator on the channel with PET-MAD, 10 runs (240 atoms): 598 to 1,535 s each on 16 vCPUs (AMD EPYC, Intel Xeon).", "r²SCAN relaxation of the stack in our DFT code, 10 runs (240 atoms): 207 to 866 s each on 16 vCPUs (AMD EPYC, Intel Xeon)."]}